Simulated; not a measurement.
{"formula": "BaOs(PO4)2", "space_group": "C2/m", "property": "Bader charges", "method": {"name": "r²SCAN, with Bader's analysis of the density", "program": "our DFT code", "known_error": "In our tests on over 100 crystals, our DFT code's and VASP's mean charges of an element differed by 0.01 e in the median, and by about 0.3 e at most, in perchlorates, where our DFT code's match a calculation with all the electrons."}, "notes": ["Sites are numbered by element in the order of the structure's list, and are given only where an element's atoms differ by 0.05 e or more.", "A Bader charge is not an oxidation state: in a salt it's usually smaller, and in an alloy it also counts how the atoms share the space.", "Our own script averages the atoms' charges, and gives any maximum of the density on a bond between two like atoms of a non-metal or metalloid to those atoms.", "The values leave out spin–orbit coupling.", "The remaining notes are on the crystal's structure and ground state.", "With spin–orbit coupling a gap in r²SCAN is usually too narrow, so it needn't be nearer the real one than the gap without.", "The magnetic orders were compared without spin–orbit coupling, which is strong on Os, and can change which is lowest.", "r²SCAN can choose the wrong magnetic order, or give one to a crystal that really has none."], "caution": "The crystal's structure or ground state is in some doubt; see the notes after the results.", "values": {"mean_charges_e": {"Ba": 1.72, "Os": 2.19, "P": 3.87, "O": -1.46}, "charges_of_unlike_sites_e": {"O1": -1.4, "O2": -1.56, "O3": -1.43}, "mean_basin_volumes_Å3": {"Ba": 25.0, "Os": 11.7, "P": 2.9, "O": 15.1}}, "structure": {"cell": {"a": 8.129, "b": 5.242, "c": 7.807, "beta": 95.17}, "sites": [["Ba", "2a", 0, 0, 0], ["Os", "2c", 0, 0, 0.5], ["P", "4i", 0.3714, 0, 0.7026], ["O", "4i", 0.2404, 0, 0.5483], ["O", "4i", 0.3118, 0, 0.8804], ["O", "8j", 0.0188, 0.2585, 0.3122]], "relaxed_in": "r²SCAN", "starting_structure": "a calculated one, made by putting other elements into a structure from the Materials Project or the Crystallography Open Database and relaxing it with the learned potential PET-OMat"}, "ground_state": {"method": "r²SCAN", "program": "our DFT code", "energy_above_hull_meV_per_atom": 4, "magnetic_order": "antiferromagnetic"}, "notes_on_the_results": {"notes": ["The remaining notes are on the crystal's structure and ground state.", "Without a U, the gap in r²SCAN of a compound with moments on an open d shell can be several times too narrow.", "By the formula's charges, its Os has four 5d electrons, and in an octahedron spin–orbit coupling usually leaves such an ion with no moment (J = 0). So the real crystal may well have no moments on Os, and no order of them. In our tests K₂OsBr₆ and Ba₂YIrO₆ kept their moments even with the coupling, though both are really non-magnetic (Warzanowski et al., doi:10.1103/PhysRevB.108.125120, 2023; and Hammerath et al., arXiv:1707.06027, 2017)."]}, "run_times": {"this_property": ["Our DFT code, r²SCAN single point with Bader charges (24 atoms, 128 k-points, spin-polarised): 45 s on 16 vCPUs (Intel Xeon)."]}}